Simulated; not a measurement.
{"formula": "TaCoAl", "space_group": "P-62m", "property": "optical response and colour of a metal", "method": {"name": "r²SCAN", "program": "dft", "known_error": "In our tests on 21 metals, its reflectance near 633 nm missed the measured one by 4 percentage points in the median, but by 19 to 28 in copper, TiN and AuAl₂, and in an earlier test by 38 in VN."}, "notes": ["The spectrum is that of independent particles, without local fields or spin–orbit coupling. The free electrons' damping isn't calculated, but taken as 0.1 eV. The transitions between bands are smeared by 0.1 eV, and their lifetimes, which would smooth peaks and dips, are left out.", "A reflectance is a flat surface's at normal incidence, and the colour is that of its mirror reflection in daylight. They and ε are means over polarisations. The film is free-standing and has that mean ε, and the sunlight is AM1.5G. The sphere is far smaller than the wavelength, and a value for a range is a mean over photon energy. The dip is the lowest clear local minimum from 390 to 750 nm, and its place is only rough.", "These are the figures of the magnetic order that is given, and can change much with that order. The plasma energy and colour can be far off if the moments are false.", "The remaining notes are on the crystal's structure and ground state.", "r²SCAN puts the magnetic metals Cr, Fe and Co too low in energy beside many of their compounds, so one that has been made can seem unstable, most of all where that element is among its competing phases.", "r²SCAN can give a metal moments that are too large, or that the real one lacks, and can choose the wrong order."], "caution": "Some of these results are doubtful; see the notes after them.", "values": {"unscreened_plasma_energy_of_free_electrons_eV": null, "polarisation_of_plasmon_and_onset": "none, as they are those of the mean ε", "lowest_plasmon_eV": null, "interband_onset_eV": null, "reflectance_percent": {"450 nm": 55, "550 nm": 54, "633 nm": 57, "650 nm": 59}, "permittivity_at_633_nm": {"ε1": 7.8, "ε2": 31}, "dip_in_reflectance": {"wavelength_nm": 560, "reflectance_percent": 53}, "interband_ε2": {"0.5 eV": 20, "0.75 eV": 20, "1 eV": 22, "1.25 eV": 29, "1.5 eV": 32, "2 eV": 29, "3 eV": 24, "5 eV": 9.4}, "colour_CIELAB": {"L*": 79, "a*": 1, "b*": 0, "C*": 1}, "sunlight_absorbed_by_an_opaque_piece_percent": 44, "daylight_through_a_10_nm_film_percent": 16, "width_of_hyperbolic_range_eV": 0.0, "absorption_of_a_small_sphere_in_water_um2_per_um3": {"400 to 700 nm": 8.7, "700 to 1350 nm": 2.3}, "mean_interband_ε2_from_800_to_2500_nm": 25}, "structure": {"cell": {"a": 6.939, "c": 3.054}, "sites": [["Ta", "3f", 0.3908, 0, 0], ["Co", "1a", 0, 0, 0], ["Co", "2d", "1/3", "2/3", 0.5], ["Al", "3g", 0.7321, 0, 0.5]], "relaxed_in": "r²SCAN", "starting_structure": "a calculated one from the Alexandria database"}, "ground_state": {"method": "r²SCAN", "program": "dft", "energy_above_hull_meV_per_atom": 109, "magnetic_order": "ferromagnetic"}, "notes_on_the_results": {"notes": ["In this method it is a semimetal, whose few free carriers depend on how the Fermi level is smeared. Their plasma energy comes out about 1.1 eV, which is too rough to count as a value, and the plasmon gets none either.", "Up to 8 eV, the mean ε₂ of the transitions between bands has a local peak of 36 at 1.8 eV. It is already over 1 at 0.3 eV, the lowest energy that is looked at, so no onset is given.", "At 633 nm, depending on the polarisation, it reflects 58% across c and 55% along c, a contrast of 3 points.", "The absorption of a small sphere of it in water has no strong, clear peak between 0.5 and 5 eV, but rises to 56 μm² per μm³ by 5 eV. The sphere's plasmon needs ε₁ near −3.5 and a small ε₂.", "From 2.92 eV to 3.47 eV, ε₁ is negative for one polarisation and positive for another. But to count as hyperbolic it has to be larger in size than ε₂ in both, and no such range is 0.05 eV wide. Within that stretch it comes nearest at 3.34 eV, where ε is −4.6 + 20i across c and 6.5 + 28i along c."]}, "run_times": {"this_property": ["r²SCAN single point with independent-particle optics (9 atoms, 784 k-points, 122 bands, k·p interpolation between the k-points, spin-polarised): 3.1 min on 4 vCPUs (AMD EPYC)."]}}